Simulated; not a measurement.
{"formula": "NpSe2S", "space_group": "P2_1/m", "property": "band gap", "method": {"name": "HSE06, without phonons or spin–orbit coupling", "program": "dft", "known_error": "We have no test on such magnets, and in our tests on four magnetic dioxides of actinides HSE06 missed the measured gap by 0.3 eV on average."}, "notes": ["Whether the gap is direct is judged in the zone of the magnetic cell, which is twice as large as the crystal's primitive cell and folds its bands.", "HSE06 with spin–orbit coupling isn't set up here for magnets.", "Spin–orbit coupling, which is left out, splits a partly filled f shell, and may change this gap markedly.", "The remaining notes are on the crystal's structure and ground state.", "A partly filled 5f shell has several states in r²SCAN, and a calculation can end in one that is up to 0.1 eV per atom above the lowest, with another gap and another ranking of the magnetic orders.", "The ground state's moments on neptunium are the spins alone, without the orbital moments that spin–orbit coupling brings. The real moments on neptunium, and their order, may be quite different, or they may vanish.", "r²SCAN puts the filled 5f levels of neptunium too high and the empty ones too low, so the real gap may be much wider than r²SCAN's.", "r²SCAN+rVV10 can choose the wrong magnetic order, or give one to a crystal that really has none."], "caution": "The crystal's structure or ground state is in some doubt; see the notes after the results.", "structure": {"cell": {"a": 5.441, "b": 4.057, "c": 9.344, "beta": 97.33}, "sites": [["Np", "2e", 0.2186, 0.25, 0.3551], ["Se", "2e", 0.0467, 0.25, 0.8239], ["Se", "2e", 0.6222, 0.25, 0.8396], ["S", "2e", 0.7359, 0.25, 0.4446]], "relaxed_in": "r²SCAN+rVV10", "starting_structure": "a guess, made by putting other elements into another crystal's structure, and relaxing or resizing it with learned potentials"}, "values": {"band_gap_eV": 1.33, "gap_type": "direct", "least_direct_gap_eV": 1.33, "band_gap_with_spin_orbit_eV": null}, "ground_state": {"method": "r²SCAN+rVV10", "program": "dft", "energy_above_hull_meV_per_atom": 1, "band_gap_eV": 0.11, "band_gap_with_spin_orbit_eV": 0.0, "magnetic_order": "antiferromagnetic", "kind_of_order_is_decided_in_this_method": false}, "notes_on_the_results": {"notes": ["The remaining notes are on the crystal's structure and ground state.", "The magnetic order is undecided, since the lowest states are too close to rank with confidence."]}, "run_times": {"this_property": ["HSE06 single point with band energies, 2 runs (16 atoms, 18 k-points, bands at 8 k-points, spin-polarised): 6.8 to 9.4 min each on 16 vCPUs (AMD EPYC).", "PBEsol+U single point, 2 runs (16 atoms, 12 k-points, spin-polarised): 37 s to 4.8 min each on 4 vCPUs (Intel Xeon).", "PBEsol+U search for the lowest filling of the orbitals (16 atoms, 12 k-points, spin-polarised, light settings): 14 min on 4 vCPUs (Intel Xeon).", "Together these used 5.6 vCPU-hours."]}}